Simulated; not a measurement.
{"formula": "SrLaCuSe2S", "space_group": "Cmcm", "property": "quasiparticle band gap", "method": {"name": "G₀W₀ from r²SCAN with the DFT code's correction for the incomplete basis and the self-energy's off-diagonal terms, without phonons or spin–orbit coupling, but for the values that name the coupling", "program": "The DFT code, with the basis correction and the off-diagonal terms from", "known_error": "In our tests on 40 compounds of Cu, G₀W₀ from r²SCAN with the basis correction and the self-energy's diagonal alone missed 26 measured band gaps by 0.3 eV on average (by 14% in the median) and by 0.8 at worst, and was too wide in 6 and too narrow in 20. It lay from 0.19 eV below to 0.78 eV above the 14 measured optical gaps, which excitons can lower, and differed from them by 7% in the median. Spin–orbit coupling was included in those tests."}, "notes": ["For the gap with spin–orbit coupling, each band edge is moved as the coupling moves it in r²SCAN.", "Coordinates of k are in the reciprocal axes of the conventional cell."], "values": {"band_gap_eV": 2.3, "gap_type": "indirect", "valence_top_at": "Γ", "conduction_bottom_at": "zone-boundary point k = (0, 1, 0)", "least_direct_gap_eV": 2.65, "least_direct_gap_at": "zone-boundary point k = (0, 1, 0)", "numerical_error_eV": 0.25, "quasiparticle_weight_at_valence_top": 0.74, "quasiparticle_weight_at_conduction_bottom": 0.79, "gap_between_the_same_states_in_r²SCAN_eV": 1.52, "gap_between_the_same_states_with_bare_exchange_eV": 8.4, "band_gap_with_spin_orbit_eV": 2.26, "least_direct_gap_with_spin_orbit_eV": 2.63}, "structure": {"cell": {"a": 4.136, "b": 13.277, "c": 10.838}, "sites": [["Sr", "4c", 0, 0.2622, 0.25], ["La", "4a", 0, 0, 0], ["Cu", "4c", 0, 0.5279, 0.25], ["Se", "8f", 0, 0.3523, 0.5773], ["S", "4c", 0, 0.9292, 0.25]], "relaxed_in": "r²SCAN+rVV10", "starting_structure": "a calculated one from the Open Quantum Materials Database"}, "ground_state": {"method": "r²SCAN+rVV10", "program": "dft", "energy_above_hull_meV_per_atom": 30, "band_gap_eV": 1.47, "magnetic_order": "none"}, "notes_on_the_results": {"notes": ["G₀W₀ starts from r²SCAN without rVV10, whose gap on this structure is 1.50 eV.", "On 48 k-points, with the screening and the empty bands cut off at 100 eV, G₀W₀'s gap is an unconverged 1.89 eV between the two states that form the edges with the basis correction, but before the bands mix. Extrapolating the mesh, from 24 and 48 points, changes that by 0.00 eV. The DFT code's own correction for the incomplete basis, taken from two further runs on that finer mesh, one without it and one with it and with the program's own choice of bands and screening cutoff, changes it by +0.37 eV. The self-energy's off-diagonal terms, which let the bands mix, are from one more run on that mesh, with more bands, and change the gap by +0.03 eV. The numerical error is about ±0.25 eV, mostly from the basis. The basis's share of that error isn't measured for this crystal, but is taken as 40% of the correction, and at least 0.25 eV. That of the mixing is taken as 1% of the gap.", "r²SCAN can mix the empty f levels of La with the d levels, which the off-diagonal terms can undo.", "The weights Z, the gaps between the same states and any remark on the bands' order are for the states before they mix.", "The compact d and f levels of Cu and La converge very slowly with the basis in GW, so where they form a band edge, the gap rests on the DFT code's correction for that basis, and may be off by a few tenths of an eV.", "The quasiparticle equation is linearised, but for the off-diagonal terms' effect, which is the difference between its roots with and without them. The weights Z are from the runs without the basis correction.", "The DFT code gives the quasiparticle levels and their correction for the basis, and our own scripts extrapolate them in k-points and interpolate them onto a denser mesh of k-points."]}, "run_times": {"this_property": ["G₀W₀@r²SCAN quasiparticle energies with their ground state, 2 runs (12 atoms, 754 bands, 100 eV screening cutoff): 63 s (24 k-points) and 3.9 min (48 k-points) on 16 vCPUs (Intel Xeon).", "r²SCAN+rVV10 single point with band energies (12 atoms, 48 k-points, bands at 10 k-points): 26 s on 4 vCPUs (Intel Xeon).", "G₀W₀@r²SCAN quasiparticle energies without the basis correction, with their ground state (12 atoms, 48 k-points, 754 bands, 100 eV screening cutoff): 9.9 min on 4 vCPUs (Intel Xeon).", "G₀W₀@r²SCAN quasiparticle energies with the basis correction, with their ground state (12 atoms, 48 k-points, 485 bands, 100 eV screening cutoff): 8.2 min on 4 vCPUs (Intel Xeon).", "G₀W₀@r²SCAN quasiparticle energies with the basis correction and off-diagonal terms, with their ground state (12 atoms, 48 k-points, 576 bands, 100 eV screening cutoff): 11 min on 4 vCPUs (Intel Xeon).", "r²SCAN single point, 2 runs (12 atoms): 11 s (48 k-points) and 18 s (144 k-points) on 4 vCPUs (AMD EPYC).", "r²SCAN single point with band energies, 2 runs (12 atoms, 48 k-points): 13 s (bands at 8 k-points) and 25 s (bands at 52 k-points) on 4 vCPUs (AMD EPYC).", "r²SCAN+SOC single point with band energies (12 atoms, 48 k-points, with a search for the band edges over many further k-points): 28 s on 16 vCPUs (Intel Xeon).", "Together these used 3.5 vCPU-hours."]}}